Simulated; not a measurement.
{"formula": "Sc3CoNi8", "space_group": "R3m", "property": "plasma frequency and Fermi velocity", "method": {"name": "r²SCAN", "program": "The DFT code and BoltzTraP2 26.3.1", "known_error": "In our tests on 28 metals, its plasma frequencies missed the measured ones by 13% in the median and were mostly too high, most of all in the magnets Fe and FeSn, at 1.7 and 2.6 times the measured."}, "notes": ["BoltzTraP2 interpolated the bands from 144 irreducible k-points. The sums over the Fermi surface are at 300 K, without spin–orbit coupling. The plasma frequency is Drude's, unscreened. All electrons are taken to have one mean free path λ, which isn't calculated. Correlations that make electrons heavier are left out.", "These are the figures of the magnetic order that is given, and can change much with that order.", "The remaining notes are on the crystal's structure and ground state.", "r²SCAN puts the magnetic metals Cr, Fe and Co too low in energy beside many of their compounds, so one that has been made can seem unstable, most of all where that element is among its competing phases.", "r²SCAN can give a metal moments that are too large, or that the real one lacks, and can choose the wrong order."], "values": {"plasma_frequency_eV": 2.8, "rms_fermi_velocity_1e5_m_per_s": 2.38, "resistivity_times_mean_free_path_1e-16_ohm_m2": 17.2, "lowest_plasma_frequency_eV": 2.76, "highest_plasma_frequency_eV": 2.88, "resistivity_times_mean_free_path_along_best_axis_1e-16_ohm_m2": 16.3, "resistivity_times_mean_free_path_along_worst_axis_1e-16_ohm_m2": 17.6, "spin_polarisation_of_current_percent": 5}, "structure": {"cell": {"a": 4.77, "c": 23.485}, "sites": [["Sc", "3a", 0, 0, 0], ["Sc", "3a", 0, 0, 0.13], ["Sc", "3a", 0, 0, 0.5162], ["Co", "3a", 0, 0, 0.6345], ["Ni", "3a", 0, 0, 0.3188], ["Ni", "3a", 0, 0, 0.819], ["Ni", "9b", 0.1673, 0.8327, 0.4016], ["Ni", "9b", 0.1682, 0.8318, 0.9028]], "relaxed_in": "r²SCAN", "starting_structure": "a calculated one from the Alexandria database"}, "ground_state": {"method": "r²SCAN", "program": "dft", "energy_above_hull_meV_per_atom": 30, "magnetic_order": "ferromagnetic"}, "notes_on_the_results": {"notes": ["The plasma frequency is 2.76 eV in the ab plane and 2.88 along c, with a root mean square of 2.80.", "The resistivity times λ is 17.6 × 10⁻¹⁶ Ω m² in the ab plane and 16.3 along c, with a harmonic mean of 17.2.", "The mean plasma frequency is 2.03 eV for the majority spin and 1.93 eV for the minority spin, which add in squares. In these sums the two spins have 0.16 and 0.53 states per eV and atom, with root-mean-square velocities of 3.61 and 1.86 × 10⁵ m/s. With one relaxation time, the current's spin polarisation is 5%, in favour of the majority spin."]}, "run_times": {"this_property": ["r²SCAN single point with band energies, 3 runs (12 atoms, 784 k-points, spin-polarised): from 28 s (bands at 144 k-points) to 66 s (bands at 320 k-points) on 16 vCPUs, summing to 2.2 min.", "BoltzTraP2, band interpolation and Boltzmann transport, 2 runs (12 atoms, 18 bands): 6 s (58 irreducible k-points) and 6 s (144 irreducible k-points) on 4 vCPUs (AMD EPYC).", "Together these used 36 vCPU-minutes."]}}